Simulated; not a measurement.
{"formula": "HoMnO3", "space_group": "P6_3cm", "property": "magnetic ground state among collinear orders", "method": {"name": "r²SCAN+U (U = 1.7 eV on Mn)", "program": "our DFT code", "known_error": "On oxides and halides with a U in our tests, it told rightly whether a magnet has a net moment or is an antiferromagnet in 158 of 184, missed measured ordered moments by 0.3 μB on average, and gave an order to 10 of 11 that really have none. Its competing phases and elements may have used any of our builds. Put on one zero, their energies agreed within 0.13 meV per atom in nine of ten, but about one magnetic run in fifty ended in another state."}, "notes": ["The moments are spins alone, and a site's is that within a sphere whose radius is about 0.4 of its atom's shortest bond.", "Ho is calculated as trivalent, with its 4f electrons held in the core, so their moment and levels are left out. Its PAW file is pslibrary's, regenerated with an added f projector that was set by agreement with VASP.", "In our tests on oxides, the gap in r²SCAN with a U missed measured ones by 0.5 eV on average, and was about as often too wide as too narrow."], "caution": "Some of these results are doubtful; see the notes after them.", "values": {"magnetic_order_without_4f_moments": "ferrimagnetic", "kind_of_order_is_decided_in_this_method": false, "net_moment_without_4f_moments_μB_per_formula_unit": 1.33, "magnetisation_without_4f_moments_T": 0.25, "site_moments_without_4f_moments_μB": {"Mn": [3.27, -3.22]}, "list_of_orders": [{"order": "the ground state's order (spins opposed in 2/3 of the Mn–Mn pairs at 3.54 Å and 4/9 at 6.06 Å)", "energy_meV_per_magnetic_atom": -19.0}, {"order": "spins opposed in 2/3 of the Mn–Mn pairs at 3.54 Å and 5/9 at 6.06 Å", "energy_meV_per_magnetic_atom": -18.9}, {"order": "spins opposed in 2/3 of the Mn–Mn pairs at 3.54 Å and 2/3 at 6.06 Å", "energy_meV_per_magnetic_atom": -17.8}, {"order": "spins opposed in 4/9 of the Mn–Mn pairs at 3.54 Å and 2/9 at 6.06 Å", "energy_meV_per_magnetic_atom": -9.8}, {"order": "parallel spins", "energy_meV_per_magnetic_atom": 0}]}, "structure": {"cell": {"a": 6.103, "c": 11.412}, "sites": [["Ho", "2a", 0, 0, 0], ["Ho", "4b", "1/3", "2/3", 0.0455], ["Mn", "6c", 0.3336, 0, 0.2759], ["O", "2a", 0, 0, 0.3001], ["O", "4b", "1/3", "2/3", 0.2553], ["O", "6c", 0.3054, 0, 0.1122], ["O", "6c", 0.3606, 0, 0.4394]], "relaxed_in": "r²SCAN+U (U = 1.7 eV on Mn)", "starting_structure": "a measured one from the Crystallography Open Database"}, "measured": ["The measured magnetic order of its Mn atoms is antiferromagnetic, with the Mn moments at 120° in each layer, by neutron diffraction, on a single crystal, at low temperature (Vajk et al., arXiv:cond-mat/0502006, 2005).", "The measured magnetic order of its Ho atoms is antiferromagnetic, at low temperature (quoted by Meier et al., arXiv:1208.1316, 2012). The calculation holds the 4f electrons of Ho in the core, and so leaves out their moments.", "The measured ordered moment of its Mn atoms is about 3.1 μB, at 2 K, by neutron diffraction, on a powder (Chatterji et al., arXiv:1212.4342, 2012).", "A real order can be non-collinear, or repeat over a longer distance than any of the few arrangements that are calculated.", "An ordered moment that is measured by neutrons includes the orbital part, and in an antiferromagnet is lowered by zero-point fluctuations of the spins, while a calculated one is the spin within a sphere."], "ground_state": {"method": "r²SCAN+U", "program": "our DFT code", "energy_above_hull_meV_per_atom": 0}, "notes_on_the_results": {"notes": ["By their coarse meshes of k-points, the list's energies can be several meV off.", "The magnetic order is undecided, since the lowest states are too close to rank with confidence. One of them has opposed spins and no net moment, and the values are for another. Spins are opposed in 2/3 of the Mn–Mn pairs at 3.52 Å.", "This is the lowest state found from 13 collinear starts. The list's distances and energies, per Mn, are from rougher runs with fewer k-points, on the structure relaxed from parallel spins. With the two compared states relaxed and with the full k-points, this state lies 20 meV per Mn below parallel spins. The gap depends on the order: in r²SCAN+U and on the same k-points, another state, with opposed spins and no net moment, has a gap that is 0.06 eV wider. The list leaves out further states, from −9.3 up. In the list, the state at 0 is a metal.", "The electrons with a U may settle in several states, and this is the lowest that a search found in this cell."]}}